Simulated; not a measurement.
{"material": "YB₁₂ on Ga₂AsP(110)", "family": "metallic compounds on III–V and II–VI semiconductors", "design": {"semiconductor": "Ga2AsP", "face": "(110)", "contact": "YB12"}, "name": "YB₁₂ on Ga₂AsP(110)", "semiconductor": "Ga2AsP", "semiconductor_face": "(110)", "contact": "YB12", "contact_structure": "relaxed from COD 2310102", "contact_space_group": "Fm-3m", "spin": "none, so any magnetic order is left out", "terminating_element": null, "segregated_element": null, "method": "Periodic cells of alternating semiconductor and contact, each with two interfaces and its own orientation of the contact, which takes the strain. The learned potential PET-MAD chose each cell's endings and arrangement. Our DFT code then relaxed all but the semiconductor's middle in r²SCAN (PAW, 480 eV). A barrier joins r²SCAN's Fermi level to the bulk's HSE06 band edges through the electrostatic potential in that middle, with spin–orbit coupling in the valence edge. It and the interface energy are means of the cell's two interfaces. The interface energy is against the bulk semiconductor and the strained contact, whose strain energy is the learned potential's, at the chemical potentials given, which are in the middle of any range that is left free, and against the pure element for any added atoms. That with no reservoir has each cell at the potentials that favour it least, of those that the two crystals allow with the difference between the two mixed elements held as given. A relaxation has settled once its forces are under 0.12 eV/Å and the next step promises under 0.03 eV, or once they are under 0.35 eV/Å and two steps have gained under 0.03 eV.", "check_against_measurements": {"summary": "This method failed its comparison with measurements on such contacts. Against 47 published barriers of cleanly laid contacts on III–V crystals, nearly all pure metals and two on an antimony-covered face, it was 0.30 eV off (root mean square), and 0.19 eV too low on average. The difference between two contacts on one crystal was 0.22 eV off, which is worse than the 0.17 eV of predicting none, though the difference between two semiconductors under one metal did beat that. These compounds, the ordered alloys and interface energies are unchecked. So these values are this method's, and aren't known to be a real contact's.", "properties": {}}, "notes": ["arsenic's chemical potential is against its layers as r²SCAN relaxed them, which lie much further apart than in grey arsenic", "every interface is clean and at 0 K; the search lets the outer 3 to 4 Å of each crystal mix, which for a reactive metal can take up most or all of the contact, as that may be only 11 Å thick", "the search is short and can miss the lowest arrangement, and the barriers have no image lowering or band bending", "the k-mesh is shifted to leave out the zone's centre, so states at a band's very edge aren't sampled; a negative barrier means that the Fermi level lies in the band, and its size is rough", "VASP supplied the band edges' small steps from the k-mesh to the true extrema, and the spin–orbit shift", "the two mixed elements' chemical potentials differ as the energies of formation of GaAs and GaP do, or as nearly as the contact allows", "Ga₂AsP is an ordered crystal, which stands for the alloy with equal parts"], "electron_barrier_eV": 0.74, "hole_barrier_eV": 1.07, "hse06_band_gap_eV": 1.81, "interface_energy_J_per_m2": 1.65, "interface_energy_with_no_reservoir_J_per_m2": 1.96, "values_are": "means over the cells", "cells_without_a_result": 0, "barrier_standard_error_eV": 0.1, "barrier_standard_error_is": "from the 0.14 eV by which such a contact's cells usually scatter", "chemical_potentials_against_the_elements_eV": {"Ga": -0.44, "As": -0.44, "P": -0.59, "Y": -1.74, "B": -0.14}, "cells": [{"contact_face": "(100)", "contact_strains_percent": [5.0, -1.0], "area_angstrom2": 87.4, "formula": "As28B140Ga52P25Y14", "electron_barrier_eV": 0.75, "hole_barrier_eV": 1.05, "interface_energy_J_per_m2": 1.68, "rough_electron_barriers_at_the_semiconductors_upper_and_lower_faces_from_the_field_in_its_middle_eV": [0.62, 0.89], "k_mesh": [4, 2, 1], "largest_force_eV_per_angstrom": 0.064, "relaxation_settled": true, "thickest_mixed_layer_angstrom": 1.5, "contact_atoms": 154, "contact_atoms_over_3.6_angstrom_from_the_semiconductors": 106, "structure_from_the_learned_potential": {"lattice_angstrom": [[-7.861, 0.0, 0.0], [-3.93, -11.122, 0.0], [-1.443, -3.051, 40.936]], "species": ["B", "B", "B", "B", "B", "B", "B", "B", "B", "B", "B", "B", "B", "B", "B", "Y", "Y", "B", "B", "B", "Y", "B", "B", "B", "B", "B", "B", "B", "B", "B", "B", "B", "B", "B", "B", "Y", "As", "Ga", "As", "Ga", "Ga", "Ga", "As", "As", "P", "P", "Ga", "P", "P", "Ga", "Ga", "Ga", "Ga", "Ga", "Ga", "Ga", "As", "As", "As", "As", "Ga", "P", "Ga", "P", "Ga", "P", "Ga", "P", "As", "Ga", "As", "Ga", "As", "Ga", "As", "Ga", "Ga", "P", "Ga", "P", "Ga", "P", "Ga", "P", "As", "Ga", "As", "Ga", "As", "Ga", "As", "Ga", "Ga", "P", "Ga", "P", "Ga", "P", "Ga", "P", "As", "Ga", "As", "Ga", "As", "Ga", "As", "Ga", "Ga", "P", "Ga", "P", "Ga", "P", "Ga", "P", "As", "As", "As", "Ga", "Ga", "Ga", "As", "Ga", "Ga", "Ga", "P", "P", "Ga", "P", "Ga", "P", "Y", "As", "As", "As", "Ga", "As", "Ga", "Ga", "Ga", "P", "B", "B", "B", "B", "B", "B", "B", "B", "B", "B", "B", "B", "B", "B", "B", "B", "B", "B", "B", "B", "B", "B", "Y", "Y", "B", "B", "Y", "B", "B", "B", "B", "B", "B", "B", "B", "B", "B", "B", "B", "B", "B", "B", "B", "B", "B", "B", "B", "B", "B", "B", "B", "B", "B", "B", "B", "B", "B", "B", "B", "B", "Y", "Y", "Y", "B", "B", "B", "B", "B", "B", "B", "B", "B", "B", "B", "B", "B", "B", "B", "B", "B", "B", "B", "B", "B", "B", "B", "B", "B", "B", "B", "B", "B", "B", "B", "B", "B", "B", "B", "B", "Y", "Y", "Y", "B", "B", "B", "B", "B", "B", "B", "B", "B", "B", "B", "B", "B", "B", "B"], "cartesian_positions_angstrom": [[-5.31, -5.327, -16.224], [-1.349, -1.496, -16.216], [-7.857, -0.303, -16.278], [-3.924, -6.494, -16.304], [-9.27, -8.94, -16.163], [-7.844, -2.623, -16.168], [-2.514, -5.337, -16.185], [-3.916, -4.249, -16.14], [-6.465, -1.493, -16.147], [-7.856, -7.76, -16.104], [-6.431, -8.958, -16.095], [-7.851, -10.219, -16.014], [-5.223, -6.45, -14.972], [-2.65, -6.477, -14.957], [-1.193, -0.379, -14.911], [-7.84, -5.156, -14.917], [-3.839, -1.724, -14.889], [-9.361, -10.17, -14.872], [-6.467, -7.657, -14.885], [-9.263, -7.685, -14.886], [-3.982, -8.837, -14.956], [-6.743, -0.327, -14.882], [-6.387, -10.268, -14.843], [-0.995, -2.281, -14.66], [-6.875, -2.3, -14.628], [-4.918, -4.653, -14.601], [-2.941, -4.663, -14.594], [-7.864, -10.336, -14.113], [-7.851, -7.572, -13.909], [-1.941, -3.493, -13.873], [-3.936, -6.029, -13.854], [-5.907, -3.48, -13.841], [-7.909, -1.052, -13.736], [-6.872, -9.005, -13.58], [-8.808, -8.969, -13.56], [-5.82, 0.067, -12.42], [-3.953, -6.905, -11.966], [-1.92, -3.189, -11.848], [-7.79, -6.684, -11.87], [-5.97, -8.366, -11.797], [-5.927, -3.093, -11.815], [-9.703, -8.151, -11.741], [-3.817, -1.596, -11.725], [-7.966, -1.521, -11.7], [-9.8, -9.708, -9.86], [-5.896, -9.659, -9.813], [-3.946, -5.574, -9.875], [-5.864, -4.189, -9.752], [-2.005, -4.213, -9.752], [-0.057, 0.09, -9.836], [-3.831, 0.016, -9.843], [-7.86, -5.414, -9.778], [-1.975, -2.81, -7.848], [-5.873, -2.811, -7.842], [-5.893, -8.398, -7.825], [-9.817, -8.398, -7.836], [-7.853, -1.384, -7.89], [-3.926, -6.984, -7.884], [-7.855, -6.973, -7.893], [-3.924, -1.365, -7.848], [-7.863, -5.526, -5.905], [-9.828, -9.748, -5.893], [-3.923, -5.521, -5.906], [-5.891, -9.742, -5.881], [-7.855, -11.069, -5.876], [-5.895, -4.178, -5.898], [-3.932, -11.089, -5.898], [-1.961, -4.172, -5.899], [-7.861, -6.951, -3.931], [-9.826, -8.391, -3.931], [-3.93, -6.951, -3.931], [-5.896, -8.391, -3.931], [-3.93, -1.39, -3.931], [-5.896, -2.83, -3.931], [-7.861, -1.39, -3.931], [-1.965, -2.83, -3.931], [-7.861, -5.512, -1.965], [-9.826, -9.732, -1.965], [-3.93, -5.512, -1.965], [-5.896, -9.732, -1.965], [-7.861, -11.073, -1.965], [-5.896, -4.171, -1.965], [-3.93, -11.073, -1.965], [-1.965, -4.171, -1.965], [-7.861, -6.951, 0.0], [-9.826, -8.391, 0.0], [-3.93, -6.951, 0.0], [-5.896, -8.391, 0.0], [-3.93, -1.39, 0.0], [-5.896, -2.83, 0.0], [-7.861, -1.39, 0.0], [-1.965, -2.83, 0.0], [-7.861, -5.512, 1.965], [-9.826, -9.732, 1.965], [-3.93, -5.512, 1.965], [-5.896, -9.732, 1.965], [-7.861, -11.073, 1.965], [-5.896, -4.171, 1.965], [-3.93, -11.073, 1.965], [-1.965, -4.171, 1.965], [-7.861, -6.951, 3.931], [-9.826, -8.391, 3.931], [-3.93, -6.951, 3.931], [-5.896, -8.391, 3.931], [-3.93, -1.39, 3.931], [-5.896, -2.83, 3.931], [-7.861, -1.39, 3.931], [-1.965, -2.83, 3.931], [-7.855, -5.551, 5.935], [-9.834, -9.719, 5.909], [-3.918, -5.545, 5.911], [-5.914, -9.69, 5.912], [-7.86, -11.042, 5.847], [-5.896, -4.214, 5.868], [-3.964, -11.058, 5.876], [-1.952, -4.221, 5.914], [-3.918, -1.493, 7.687], [-7.94, -1.431, 7.794], [-3.89, -6.945, 7.931], [-5.954, -2.784, 7.732], [-5.867, -8.302, 7.849], [-9.767, -8.372, 7.871], [-7.846, -6.874, 8.075], [-2.019, -2.919, 7.894], [-3.706, -0.13, 9.599], [-7.785, 0.046, 9.679], [-9.59, -9.925, 9.702], [-5.857, -9.749, 9.748], [-4.138, -5.487, 9.865], [-5.965, -4.003, 9.711], [-8.007, -5.162, 9.998], [-2.206, -4.081, 10.029], [-8.066, -8.016, 11.253], [-3.193, -8.06, 11.633], [-3.576, -1.288, 11.745], [-7.413, -1.171, 11.744], [-5.597, -2.831, 11.713], [-5.265, -6.684, 11.829], [-9.391, -10.873, 12.069], [-5.217, -9.371, 12.02], [-2.289, -3.807, 12.525], [-8.298, -5.442, 12.606], [-2.418, -0.908, 13.48], [-10.123, -8.207, 13.484], [-0.564, -0.945, 13.49], [-5.432, -3.768, 13.496], [-5.278, -5.601, 13.57], [-9.236, -9.657, 13.736], [-5.402, -10.623, 13.719], [-6.799, -4.777, 13.835], [-9.041, -6.905, 13.833], [-8.172, -8.354, 13.673], [-3.909, -4.547, 13.884], [-1.531, -2.317, 13.975], [-4.044, -10.728, 14.831], [-10.632, -9.483, 14.849], [-7.9, -2.081, 14.852], [-6.61, -3.303, 14.845], [-2.767, -7.151, 14.875], [-4.066, -5.98, 14.882], [-2.814, 0.285, 14.877], [-4.291, -3.173, 14.874], [-2.974, -1.918, 14.897], [-7.96, -9.618, 14.93], [-5.445, -0.853, 15.001], [-5.377, -8.329, 15.017], [-6.532, -6.018, 14.985], [-7.812, -7.178, 15.004], [-9.258, -4.634, 15.064], [-3.975, -4.579, 15.992], [-1.457, -2.139, 16.02], [-7.943, -0.852, 16.125], [-7.938, -8.385, 16.226], [-5.36, -10.772, 16.14], [-9.265, -7.105, 16.167], [-9.292, -9.571, 16.176], [-5.311, -5.818, 16.218], [-5.402, -3.408, 16.212], [-6.708, -4.621, 16.108], [-10.596, -8.339, 16.206], [-2.768, -0.847, 16.244], [-6.666, -8.322, 17.363], [-2.723, -4.591, 17.255], [-6.695, -0.898, 17.323], [-5.351, -9.538, 17.374], [-9.285, -5.871, 17.404], [-5.385, -2.164, 17.435], [-5.345, -7.051, 17.449], [-1.429, -3.349, 17.329], [-9.306, -10.796, 17.394], [-3.99, -8.307, 17.439], [-7.954, -4.609, 17.363], [-4.006, -0.895, 17.47], [-4.021, -6.99, 18.638], [-7.993, -3.294, 18.596], [-7.99, -10.685, 18.635], [-6.694, -9.523, 18.65], [-2.804, -5.754, 18.605], [-6.748, -2.077, 18.637], [-6.718, -7.105, 18.641], [-2.78, -3.436, 18.603], [-6.724, 0.282, 18.64], [-1.431, -0.898, 18.601], [-9.29, -8.322, 18.624], [-5.368, -4.604, 18.635], [-4.056, -9.639, 18.633], [-7.949, -5.886, 18.613], [-4.04, -2.238, 18.621], [-4.002, -8.308, 19.824], [-7.954, -4.598, 19.841], [-4.005, -0.907, 19.786], [-5.351, -7.05, 19.849], [-1.427, -3.362, 19.864], [-9.29, -10.771, 19.869], [-5.353, -9.548, 19.885], [-9.284, -5.86, 19.819], [-5.36, -2.171, 19.839], [-6.656, -8.302, 19.955], [-2.716, -4.604, 19.96], [-6.647, -0.904, 19.962], [-10.609, -8.308, 21.015], [-6.7, -4.606, 21.04], [-2.747, -0.897, 20.967], [-9.287, -9.523, 21.079], [-5.356, -5.805, 21.077], [-1.424, -2.129, 21.102], [-9.286, -7.093, 21.058], [-5.36, -3.419, 21.067], [-5.354, -10.785, 21.112], [-7.917, -8.306, 21.154], [-3.974, -4.606, 21.177], [-7.907, -0.897, 21.132], [-7.997, -6.978, 22.335], [-4.092, -3.272, 22.355], [-4.01, -10.698, 22.306], [-10.627, -9.49, 22.337], [-6.699, -5.812, 22.354], [-2.831, -2.054, 22.302], [-2.769, -7.109, 22.328], [-6.679, -3.414, 22.362], [-2.83, 0.264, 22.294], [-5.367, -0.904, 22.358], [-5.364, -8.314, 22.319], [-9.29, -4.598, 22.331], [-7.997, -9.632, 22.335], [-4.068, -5.942, 22.353], [-7.941, -2.208, 22.317], [-8.007, -8.296, 23.547], [-4.057, -4.625, 23.564], [-7.955, -0.887, 23.498], [-9.287, -6.986, 23.6], [-5.358, -3.347, 23.634], [-5.367, -10.771, 23.454], [-9.289, -9.596, 23.569], [-5.357, -5.943, 23.63], [-1.434, -2.13, 23.474], [-10.52, -8.289, 23.658], [-6.604, -4.628, 23.696], [-2.728, -0.888, 23.625]]}, "structure_relaxed_in_r2scan": {"lattice_angstrom": [[-7.861, 0.0, 0.0], [-3.93, -11.122, 0.0], [-1.437, -3.064, 40.962]], "species": ["B", "B", "B", "B", "B", "B", "B", "B", "B", "B", "B", "B", "B", "B", "B", "Y", "Y", "B", "B", "B", "Y", "B", "B", "B", "B", "B", "B", "B", "B", "B", "B", "B", "B", "B", "B", "Y", "As", "Ga", "As", "Ga", "Ga", "Ga", "As", "As", "P", "P", "Ga", "P", "P", "Ga", "Ga", "Ga", "Ga", "Ga", "Ga", "Ga", "As", "As", "As", "As", "Ga", "P", "Ga", "P", "Ga", "P", "Ga", "P", "As", "Ga", "As", "Ga", "As", "Ga", "As", "Ga", "Ga", "P", "Ga", "P", "Ga", "P", "Ga", "P", "As", "Ga", "As", "Ga", "As", "Ga", "As", "Ga", "Ga", "P", "Ga", "P", "Ga", "P", "Ga", "P", "As", "Ga", "As", "Ga", "As", "Ga", "As", "Ga", "Ga", "P", "Ga", "P", "Ga", "P", "Ga", "P", "As", "As", "As", "Ga", "Ga", "Ga", "As", "Ga", "Ga", "Ga", "P", "P", "Ga", "P", "Ga", "P", "Y", "As", "As", "As", "Ga", "As", "Ga", "Ga", "Ga", "P", "B", "B", "B", "B", "B", "B", "B", "B", "B", "B", "B", "B", "B", "B", "B", "B", "B", "B", "B", "B", "B", "B", "Y", "Y", "B", "B", "Y", "B", "B", "B", "B", "B", "B", "B", "B", "B", "B", "B", "B", "B", "B", "B", "B", "B", "B", "B", "B", "B", "B", "B", "B", "B", "B", "B", "B", "B", "B", "B", "B", "B", "Y", "Y", "Y", "B", "B", "B", "B", "B", "B", "B", "B", "B", "B", "B", "B", "B", "B", "B", "B", "B", "B", "B", "B", "B", "B", "B", "B", "B", "B", "B", "B", "B", "B", "B", "B", "B", "B", "B", "B", "Y", "Y", "Y", "B", "B", "B", "B", "B", "B", "B", "B", "B", "B", "B", "B", "B", "B", "B"], "cartesian_positions_angstrom": [[-5.32, -5.307, -16.192], [-1.354, -1.465, -16.189], [-7.888, -0.216, -16.249], [-3.942, -6.517, -16.27], [-9.267, -8.919, -16.144], [-7.865, -2.654, -16.141], [-2.573, -5.309, -16.203], [-3.949, -4.174, -16.133], [-6.513, -1.473, -16.174], [-7.878, -7.716, -16.09], [-6.486, -8.942, -16.13], [-7.853, -10.222, -16.007], [-5.242, -6.441, -14.944], [-2.644, -6.436, -14.946], [-1.222, -0.338, -14.889], [-7.878, -5.155, -14.887], [-3.859, -1.648, -14.885], [-9.358, -10.188, -14.882], [-6.467, -7.657, -14.883], [-9.283, -7.643, -14.883], [-3.962, -8.894, -14.964], [-6.721, -0.303, -14.891], [-6.412, -10.237, -14.873], [-0.993, -2.262, -14.65], [-6.892, -2.283, -14.641], [-4.921, -4.608, -14.6], [-2.966, -4.613, -14.613], [-7.878, -10.342, -14.048], [-7.865, -7.585, -13.912], [-1.957, -3.463, -13.928], [-3.942, -5.992, -13.858], [-5.915, -3.442, -13.894], [-7.91, -1.021, -13.748], [-6.877, -9.004, -13.588], [-8.865, -8.952, -13.595], [-5.822, 0.074, -12.443], [-3.956, -6.875, -11.961], [-1.924, -3.18, -11.885], [-7.786, -6.602, -11.902], [-5.992, -8.342, -11.803], [-5.96, -3.094, -11.836], [-9.692, -8.115, -11.754], [-3.853, -1.625, -11.698], [-7.966, -1.511, -11.703], [-9.796, -9.696, -9.875], [-5.904, -9.662, -9.825], [-3.947, -5.554, -9.868], [-5.874, -4.184, -9.751], [-1.999, -4.204, -9.762], [-0.052, 0.1, -9.855], [-3.849, 0.009, -9.848], [-7.861, -5.41, -9.746], [-1.976, -2.811, -7.855], [-5.883, -2.807, -7.845], [-5.896, -8.406, -7.833], [-9.826, -8.396, -7.839], [-7.859, -1.373, -7.896], [-3.934, -6.98, -7.886], [-7.858, -6.978, -7.879], [-3.929, -1.363, -7.846], [-7.864, -5.518, -5.911], [-9.829, -9.746, -5.887], [-3.925, -5.518, -5.917], [-5.892, -9.739, -5.875], [-7.857, -11.067, -5.884], [-5.896, -4.172, -5.892], [-3.934, -11.087, -5.907], [-1.963, -4.166, -5.894], [-7.861, -6.951, -3.931], [-9.826, -8.391, -3.931], [-3.93, -6.951, -3.931], [-5.896, -8.391, -3.931], [-3.93, -1.39, -3.931], [-5.896, -2.83, -3.931], [-7.861, -1.39, -3.931], [-1.965, -2.83, -3.931], [-7.861, -5.512, -1.965], [-9.826, -9.732, -1.965], [-3.93, -5.512, -1.965], [-5.896, -9.732, -1.965], [-7.861, -11.073, -1.965], [-5.896, -4.171, -1.965], [-3.93, -11.073, -1.965], [-1.965, -4.171, -1.965], [-7.861, -6.951, 0.0], [-9.826, -8.391, 0.0], [-3.93, -6.951, 0.0], [-5.896, -8.391, 0.0], [-3.93, -1.39, 0.0], [-5.896, -2.83, 0.0], [-7.861, -1.39, 0.0], [-1.965, -2.83, 0.0], [-7.861, -5.512, 1.965], [-9.826, -9.732, 1.965], [-3.93, -5.512, 1.965], [-5.896, -9.732, 1.965], [-7.861, -11.073, 1.965], [-5.896, -4.171, 1.965], [-3.93, -11.073, 1.965], [-1.965, -4.171, 1.965], [-7.861, -6.951, 3.931], [-9.826, -8.391, 3.931], [-3.93, -6.951, 3.931], [-5.896, -8.391, 3.931], [-3.93, -1.39, 3.931], [-5.896, -2.83, 3.931], [-7.861, -1.39, 3.931], [-1.965, -2.83, 3.931], [-7.84, -5.527, 5.91], [-9.832, -9.723, 5.898], [-3.904, -5.534, 5.924], [-5.906, -9.696, 5.906], [-7.855, -11.044, 5.862], [-5.88, -4.192, 5.874], [-3.959, -11.059, 5.885], [-1.94, -4.203, 5.913], [-3.898, -1.476, 7.716], [-7.926, -1.415, 7.812], [-3.882, -6.946, 7.938], [-5.935, -2.775, 7.76], [-5.868, -8.304, 7.846], [-9.739, -8.364, 7.859], [-7.827, -6.859, 7.988], [-2.0, -2.926, 7.925], [-3.697, -0.094, 9.636], [-7.761, 0.071, 9.707], [-9.592, -9.882, 9.697], [-5.832, -9.732, 9.764], [-4.14, -5.473, 9.88], [-5.943, -3.969, 9.756], [-7.933, -5.251, 10.016], [-2.154, -4.139, 10.022], [-8.1, -7.93, 11.267], [-3.211, -8.057, 11.747], [-3.595, -1.249, 11.78], [-7.43, -1.139, 11.772], [-5.607, -2.784, 11.775], [-5.29, -6.659, 11.856], [-9.419, -10.83, 12.151], [-5.25, -9.324, 12.064], [-2.271, -3.789, 12.482], [-8.334, -5.428, 12.736], [-2.448, -0.885, 13.514], [-10.159, -8.211, 13.594], [-0.594, -0.923, 13.512], [-5.464, -3.742, 13.56], [-5.316, -5.59, 13.628], [-9.26, -9.658, 13.846], [-5.419, -10.602, 13.764], [-6.846, -4.772, 13.962], [-9.04, -6.895, 13.912], [-8.17, -8.35, 13.666], [-3.939, -4.522, 13.826], [-1.55, -2.3, 13.954], [-4.045, -10.776, 14.861], [-10.645, -9.55, 14.906], [-7.935, -2.051, 14.886], [-6.666, -3.265, 14.881], [-2.736, -7.038, 14.921], [-4.032, -5.906, 14.912], [-2.82, 0.343, 14.904], [-4.239, -3.2, 14.911], [-2.967, -1.961, 14.928], [-7.934, -9.535, 14.97], [-5.427, -0.864, 15.075], [-5.312, -8.298, 15.036], [-6.526, -6.062, 15.032], [-7.801, -7.231, 15.051], [-9.408, -4.586, 15.084], [-4.037, -4.56, 16.112], [-1.49, -2.104, 16.054], [-7.966, -0.854, 16.181], [-7.963, -8.37, 16.311], [-5.388, -10.781, 16.175], [-9.284, -7.077, 16.184], [-9.317, -9.554, 16.194], [-5.316, -5.813, 16.245], [-5.429, -3.377, 16.209], [-6.776, -4.62, 16.05], [-10.651, -8.314, 16.178], [-2.833, -0.83, 16.224], [-6.698, -8.313, 17.462], [-2.773, -4.574, 17.357], [-6.729, -0.882, 17.401], [-5.374, -9.541, 17.397], [-9.313, -5.859, 17.415], [-5.406, -2.147, 17.433], [-5.354, -7.028, 17.471], [-1.459, -3.32, 17.354], [-9.332, -10.77, 17.411], [-4.059, -8.292, 17.38], [-8.019, -4.594, 17.309], [-4.081, -0.878, 17.402], [-4.02, -7.068, 18.678], [-7.992, -3.354, 18.618], [-7.992, -10.762, 18.67], [-6.678, -9.598, 18.673], [-2.785, -5.838, 18.643], [-6.729, -2.142, 18.657], [-6.702, -7.002, 18.663], [-2.774, -3.321, 18.626], [-6.715, 0.382, 18.66], [-1.456, -0.871, 18.658], [-9.324, -8.308, 18.662], [-5.38, -4.589, 18.678], [-4.048, -9.543, 18.657], [-7.956, -5.797, 18.63], [-4.052, -2.134, 18.654], [-4.05, -8.297, 19.95], [-7.987, -4.584, 19.934], [-4.069, -0.892, 19.934], [-5.377, -7.059, 19.903], [-1.457, -3.366, 19.904], [-9.32, -10.771, 19.918], [-5.376, -9.524, 19.925], [-9.309, -5.815, 19.882], [-5.39, -2.128, 19.902], [-6.724, -8.291, 19.894], [-2.79, -4.587, 19.916], [-6.718, -0.884, 19.921], [-10.634, -8.289, 21.121], [-6.711, -4.594, 21.126], [-2.781, -0.882, 21.071], [-9.311, -9.533, 21.111], [-5.376, -5.84, 21.115], [-1.451, -2.132, 21.116], [-9.312, -7.042, 21.101], [-5.388, -3.363, 21.109], [-5.384, -10.761, 21.113], [-7.995, -8.294, 21.089], [-4.061, -4.594, 21.105], [-7.988, -0.887, 21.072], [-7.996, -7.038, 22.363], [-4.084, -3.338, 22.379], [-4.034, -10.752, 22.337], [-10.615, -9.557, 22.375], [-6.687, -5.869, 22.376], [-2.805, -2.129, 22.34], [-2.756, -7.015, 22.371], [-6.677, -3.33, 22.395], [-2.801, 0.377, 22.344], [-5.396, -0.885, 22.36], [-5.376, -8.305, 22.364], [-9.3, -4.577, 22.397], [-7.993, -9.548, 22.369], [-4.061, -5.858, 22.381], [-7.954, -2.135, 22.343], [-8.031, -8.285, 23.642], [-4.086, -4.616, 23.656], [-7.965, -0.877, 23.582], [-9.306, -7.006, 23.659], [-5.374, -3.346, 23.674], [-5.382, -10.81, 23.555], [-9.306, -9.556, 23.631], [-5.38, -5.902, 23.677], [-1.45, -2.076, 23.552], [-10.592, -8.277, 23.633], [-6.667, -4.611, 23.668], [-2.797, -0.876, 23.592]]}}, {"contact_face": "(100)", "contact_strains_percent": [5.0, -1.1], "area_angstrom2": 87.4, "formula": "As28B140Ga52P24Y13", "electron_barrier_eV": 0.72, "hole_barrier_eV": 1.08, "interface_energy_J_per_m2": 1.62, "rough_electron_barriers_at_the_semiconductors_upper_and_lower_faces_from_the_field_in_its_middle_eV": [0.67, 0.78], "k_mesh": [6, 2, 1], "largest_force_eV_per_angstrom": 0.089, "relaxation_settled": true, "thickest_mixed_layer_angstrom": 0.0, "contact_atoms": 153, "contact_atoms_over_3.6_angstrom_from_the_semiconductors": 103, "structure_from_the_learned_potential": {"lattice_angstrom": [[0.0, 5.561, 0.0], [-15.722, 0.0, 0.0], [1.27, 2.468, 40.73]], "species": ["B", "B", "B", "B", "B", "B", "B", "B", "B", "B", "B", "B", "B", "B", "Y", "B", "Y", "Y", "B", "B", "B", "B", "B", "B", "B", "B", "B", "B", "B", "B", "B", "B", "B", "B", "B", "B", "B", "Y", "As", "As", "Ga", "Ga", "Ga", "Ga", "As", "As", "P", "P", "P", "P", "Ga", "Ga", "Ga", "Ga", "Ga", "Ga", "Ga", "Ga", "As", "As", "As", "As", "Ga", "P", "Ga", "P", "Ga", "P", "Ga", "P", "As", "Ga", "As", "Ga", "As", "Ga", "As", "Ga", "Ga", "P", "Ga", "P", "Ga", "P", "Ga", "P", "As", "Ga", "As", "Ga", "As", "Ga", "As", "Ga", "Ga", "P", "Ga", "P", "Ga", "P", "Ga", "P", "As", "Ga", "As", "Ga", "As", "Ga", "As", "Ga", "Ga", "P", "Ga", "P", "Ga", "P", "Ga", "P", "As", "As", "As", "As", "Ga", "Ga", "Ga", "Ga", "Ga", "Ga", "P", "P", "Ga", "P", "P", "Ga", "As", "As", "Ga", "Ga", "Ga", "Ga", "As", "As", "B", "B", "B", "B", "B", "B", "B", "B", "B", "B", "B", "B", "B", "B", "B", "B", "B", "B", "B", "B", "Y", "Y", "B", "B", "Y", "B", "B", "B", "B", "B", "B", "B", "B", "B", "B", "B", "B", "B", "B", "B", "B", "B", "B", "B", "B", "B", "B", "B", "B", "B", "B", "B", "B", "B", "B", "Y", "Y", "Y", "B", "B", "B", "B", "B", "B", "B", "B", "B", "B", "B", "B", "B", "B", "B", "B", "B", "B", "B", "B", "B", "B", "B", "B", "B", "B", "B", "B", "B", "B", "B", "B", "B", "B", "B", "B", "Y", "Y", "Y", "B", "B", "B", "B", "B", "B", "B", "B", "B", "B", "B", "B", "B", "B", "B", "B", "B", "B"], "cartesian_positions_angstrom": [[-9.887, 1.794, -16.31], [-15.101, 1.762, -16.306], [-13.366, 1.873, -16.293], [-8.113, 1.711, -16.151], [-2.868, 1.958, -16.079], [-4.649, 1.799, -16.033], [-8.137, 5.4, -16.072], [-15.201, 5.492, -16.081], [-4.756, 5.515, -16.027], [-13.376, 5.501, -16.028], [-9.948, 5.455, -16.017], [-2.868, 5.622, -15.97], [-14.344, 2.577, -14.997], [-9.132, 2.534, -14.946], [-1.17, 3.702, -14.909], [-14.325, 4.357, -14.938], [-6.45, 3.608, -14.877], [-11.693, 3.686, -14.917], [-9.074, 4.297, -14.895], [-12.634, 1.203, -14.894], [-1.824, 1.193, -14.816], [-10.626, 1.24, -14.862], [-3.825, 4.598, -14.795], [-3.804, 2.806, -14.77], [-7.334, 0.83, -14.79], [-0.045, 1.198, -14.798], [-5.605, 0.85, -14.718], [-2.709, 5.6, -14.101], [-13.358, 5.463, -14.129], [-9.981, 5.444, -14.089], [-15.036, 5.439, -13.759], [-8.305, 5.38, -13.701], [-14.146, 1.397, -13.652], [-9.24, 1.356, -13.601], [-4.76, 1.87, -13.569], [-3.023, 1.668, -13.482], [-4.221, 5.789, -13.363], [-11.712, 0.896, -12.472], [-0.054, 4.322, -12.044], [-7.747, 4.286, -11.956], [-2.249, 2.852, -11.89], [-5.669, 2.814, -11.88], [-14.038, 2.589, -11.846], [-9.438, 2.561, -11.812], [-11.746, 3.76, -11.789], [-4.031, 4.581, -11.658], [-1.948, 1.584, -9.836], [-13.77, 1.259, -9.857], [-5.91, 1.557, -9.839], [-9.788, 1.244, -9.828], [-0.109, 5.626, -9.93], [-7.739, 5.598, -9.873], [-11.783, 5.349, -9.728], [-3.926, 0.286, -9.684], [-13.792, 2.659, -7.895], [-9.784, 2.656, -7.88], [-1.955, 2.799, -7.824], [-5.881, 2.803, -7.836], [-15.709, 4.188, -7.935], [-7.861, 4.172, -7.896], [-3.917, 4.246, -7.842], [-11.788, 4.035, -7.767], [-11.793, 0.053, -5.873], [-13.766, 1.374, -5.904], [-7.851, 0.036, -5.9], [-9.817, 1.368, -5.896], [-3.927, 0.072, -5.865], [-5.896, 1.403, -5.906], [-0.001, 0.031, -5.912], [-1.954, 1.4, -5.901], [-11.791, 4.171, -3.931], [-13.756, 2.732, -3.931], [-7.861, 4.171, -3.931], [-9.826, 2.732, -3.931], [-3.93, 4.171, -3.931], [-5.896, 2.732, -3.931], [0.0, 4.171, -3.931], [-1.965, 2.732, -3.931], [-11.791, 0.049, -1.965], [-13.756, 1.39, -1.965], [-7.861, 0.049, -1.965], [-9.826, 1.39, -1.965], [-3.93, 0.049, -1.965], [-5.896, 1.39, -1.965], [0.0, 0.049, -1.965], [-1.965, 1.39, -1.965], [-11.791, 4.171, 0.0], [-13.756, 2.732, 0.0], [-7.861, 4.171, 0.0], [-9.826, 2.732, 0.0], [-3.93, 4.171, 0.0], [-5.896, 2.732, 0.0], [0.0, 4.171, 0.0], [-1.965, 2.732, 0.0], [-11.791, 0.049, 1.965], [-13.756, 1.39, 1.965], [-7.861, 0.049, 1.965], [-9.826, 1.39, 1.965], [-3.93, 0.049, 1.965], [-5.896, 1.39, 1.965], [0.0, 0.049, 1.965], [-1.965, 1.39, 1.965], [-11.791, 4.171, 3.931], [-13.756, 2.732, 3.931], [-7.861, 4.171, 3.931], [-9.826, 2.732, 3.931], [-3.93, 4.171, 3.931], [-5.896, 2.732, 3.931], [0.0, 4.171, 3.931], [-1.965, 2.732, 3.931], [-11.782, 0.042, 5.906], [-13.748, 1.384, 5.881], [-7.871, 0.006, 5.952], [-9.82, 1.381, 5.903], [-3.945, 0.051, 5.889], [-5.918, 1.374, 5.891], [-0.002, 0.06, 5.859], [-1.975, 1.384, 5.882], [-15.72, 4.171, 7.789], [-3.954, 4.151, 7.845], [-11.779, 4.178, 7.902], [-7.872, 4.133, 7.997], [-13.735, 2.765, 7.804], [-1.984, 2.762, 7.81], [-5.911, 2.702, 7.847], [-9.833, 2.703, 7.869], [-0.01, 5.744, 9.617], [-3.882, 5.537, 9.832], [-5.9, 1.288, 9.76], [-2.004, 1.433, 9.764], [-11.867, 5.582, 9.909], [-9.839, 1.319, 9.81], [-13.756, 1.475, 9.776], [-7.873, 5.544, 10.034], [-0.133, 4.407, 11.55], [-3.884, 4.072, 11.829], [-1.769, 2.643, 11.79], [-5.494, 2.249, 11.819], [-14.077, 2.685, 11.818], [-10.082, 2.365, 11.874], [-11.832, 4.122, 11.937], [-7.843, 4.405, 12.334], [-0.348, 5.564, 13.259], [-14.857, 1.45, 13.4], [-0.885, 1.644, 13.472], [-5.357, 1.049, 13.5], [-10.177, 1.114, 13.544], [-4.484, 5.064, 13.547], [-11.066, 5.148, 13.615], [-9.336, 5.142, 13.751], [-6.215, 5.104, 13.742], [-14.554, 5.347, 13.984], [-1.757, 0.577, 14.577], [-11.788, 0.903, 14.66], [-3.54, 0.562, 14.643], [-13.6, 0.898, 14.671], [-6.793, 0.865, 14.747], [-15.657, 2.568, 14.672], [-15.67, 4.347, 14.693], [-8.687, 0.836, 14.78], [-5.26, 4.009, 14.752], [-10.323, 4.069, 14.792], [-12.982, 3.422, 14.768], [-2.595, 3.34, 14.763], [-5.291, 2.22, 14.832], [-10.369, 2.259, 14.893], [-7.798, 3.27, 14.964], [-14.695, 5.348, 15.848], [-6.1, 5.124, 15.936], [-9.426, 5.165, 15.964], [-11.232, 5.176, 15.924], [-0.895, 5.257, 15.907], [-4.314, 5.111, 15.934], [-0.784, 1.534, 15.908], [-14.691, 1.676, 15.932], [-4.248, 1.431, 16.038], [-9.444, 1.477, 16.204], [-6.01, 1.424, 16.19], [-11.181, 1.46, 16.195], [-8.619, 4.261, 17.206], [-3.412, 4.242, 17.132], [-13.893, 4.371, 17.09], [-6.894, 4.231, 17.198], [-1.647, 4.306, 17.134], [-12.144, 4.288, 17.132], [-8.639, 2.388, 17.412], [-3.413, 2.38, 17.229], [-13.886, 2.522, 17.206], [-6.818, 2.354, 17.408], [-1.617, 2.435, 17.18], [-12.07, 2.4, 17.352], [-9.523, 3.507, 18.505], [-4.275, 3.425, 18.453], [-14.764, 3.522, 18.419], [-5.965, 3.469, 18.497], [-0.741, 3.44, 18.409], [-11.225, 3.523, 18.461], [-5.112, 0.504, 18.479], [-15.634, 0.598, 18.401], [-10.372, 0.513, 18.495], [-7.746, 5.133, 18.523], [-2.527, 5.194, 18.425], [-13.071, 5.219, 18.443], [-7.74, 1.363, 18.545], [-2.499, 1.445, 18.43], [-13.084, 1.462, 18.448], [-6.81, 2.373, 19.654], [-1.612, 2.446, 19.643], [-12.09, 2.42, 19.568], [-8.666, 2.394, 19.64], [-3.406, 2.405, 19.651], [-13.926, 2.466, 19.651], [-6.862, 4.231, 19.823], [-1.624, 4.304, 19.71], [-12.152, 4.309, 19.747], [-8.611, 4.246, 19.831], [-3.374, 4.266, 19.743], [-13.898, 4.305, 19.773], [-5.973, 1.455, 20.876], [-0.794, 1.521, 20.841], [-11.251, 1.5, 20.793], [-4.224, 1.473, 20.869], [-14.768, 1.548, 20.862], [-9.507, 1.489, 20.849], [-6.027, 5.148, 21.03], [-0.806, 5.244, 20.91], [-11.307, 5.208, 20.979], [-4.216, 5.182, 20.955], [-14.718, 5.224, 21.003], [-9.448, 5.172, 21.037], [-6.894, 0.656, 22.173], [-1.662, 0.694, 22.165], [-12.141, 0.769, 22.132], [-3.353, 0.624, 22.188], [-13.846, 0.739, 22.144], [-8.592, 0.726, 22.152], [-2.515, 3.351, 22.192], [-13.011, 3.324, 22.125], [-7.731, 3.271, 22.176], [-5.093, 2.371, 22.176], [-15.691, 2.443, 22.157], [-10.428, 2.382, 22.14], [-5.067, 4.182, 22.188], [-15.704, 4.253, 22.142], [-10.415, 4.174, 22.116], [-4.217, 5.178, 23.44], [-14.698, 5.181, 23.248], [-9.442, 5.162, 23.209], [-6.023, 5.123, 23.347], [-0.789, 5.288, 23.394], [-11.267, 5.228, 23.26], [-4.235, 1.476, 23.479], [-14.788, 1.5, 23.449], [-9.53, 1.473, 23.466], [-5.988, 1.432, 23.472], [-0.807, 1.57, 23.491], [-11.258, 1.506, 23.474]]}, "structure_relaxed_in_r2scan": {"lattice_angstrom": [[0.0, 5.561, 0.0], [-15.722, 0.0, 0.0], [1.275, 2.441, 40.721]], "species": ["B", "B", "B", "B", "B", "B", "B", "B", "B", "B", "B", "B", "B", "B", "Y", "B", "Y", "Y", "B", "B", "B", "B", "B", "B", "B", "B", "B", "B", "B", "B", "B", "B", "B", "B", "B", "B", "B", "Y", "As", "As", "Ga", "Ga", "Ga", "Ga", "As", "As", "P", "P", "P", "P", "Ga", "Ga", "Ga", "Ga", "Ga", "Ga", "Ga", "Ga", "As", "As", "As", "As", "Ga", "P", "Ga", "P", "Ga", "P", "Ga", "P", "As", "Ga", "As", "Ga", "As", "Ga", "As", "Ga", "Ga", "P", "Ga", "P", "Ga", "P", "Ga", "P", "As", "Ga", "As", "Ga", "As", "Ga", "As", "Ga", "Ga", "P", "Ga", "P", "Ga", "P", "Ga", "P", "As", "Ga", "As", "Ga", "As", "Ga", "As", "Ga", "Ga", "P", "Ga", "P", "Ga", "P", "Ga", "P", "As", "As", "As", "As", "Ga", "Ga", "Ga", "Ga", "Ga", "Ga", "P", "P", "Ga", "P", "P", "Ga", "As", "As", "Ga", "Ga", "Ga", "Ga", "As", "As", "B", "B", "B", "B", "B", "B", "B", "B", "B", "B", "B", "B", "B", "B", "B", "B", "B", "B", "B", "B", "Y", "Y", "B", "B", "Y", "B", "B", "B", "B", "B", "B", "B", "B", "B", "B", "B", "B", "B", "B", "B", "B", "B", "B", "B", "B", "B", "B", "B", "B", "B", "B", "B", "B", "B", "B", "Y", "Y", "Y", "B", "B", "B", "B", "B", "B", "B", "B", "B", "B", "B", "B", "B", "B", "B", "B", "B", "B", "B", "B", "B", "B", "B", "B", "B", "B", "B", "B", "B", "B", "B", "B", "B", "B", "B", "B", "Y", "Y", "Y", "B", "B", "B", "B", "B", "B", "B", "B", "B", "B", "B", "B", "B", "B", "B", "B", "B", "B"], "cartesian_positions_angstrom": [[-9.865, 1.823, -16.292], [-15.103, 1.808, -16.293], [-13.355, 1.916, -16.269], [-8.074, 1.794, -16.088], [-2.861, 1.934, -16.067], [-4.651, 1.831, -16.026], [-8.15, 5.477, -16.1], [-15.171, 5.524, -16.108], [-4.707, 5.546, -16.069], [-13.374, 5.522, -15.985], [-9.945, 5.489, -15.993], [-2.831, 5.587, -15.976], [-14.309, 2.597, -14.968], [-9.163, 2.6, -14.927], [-1.195, 3.714, -14.93], [-14.33, 4.408, -14.956], [-6.421, 3.669, -14.886], [-11.681, 3.744, -14.84], [-9.07, 4.372, -14.906], [-12.73, 1.296, -14.849], [-1.777, 1.163, -14.818], [-10.552, 1.309, -14.83], [-3.819, 4.622, -14.842], [-3.795, 2.831, -14.775], [-7.28, 0.802, -14.774], [-0.025, 1.23, -14.781], [-5.577, 0.805, -14.727], [-2.665, 5.58, -14.069], [-13.333, 5.487, -14.078], [-10.003, 5.481, -14.023], [-15.028, 5.44, -13.726], [-8.315, 5.421, -13.66], [-14.224, 1.414, -13.628], [-9.197, 1.406, -13.592], [-4.745, 1.889, -13.607], [-2.994, 1.703, -13.533], [-4.215, 5.798, -13.391], [-11.737, 0.85, -12.458], [-0.075, 4.342, -12.031], [-7.76, 4.296, -11.937], [-2.244, 2.884, -11.92], [-5.696, 2.81, -11.882], [-14.038, 2.628, -11.828], [-9.478, 2.593, -11.794], [-11.757, 3.722, -11.677], [-4.066, 4.578, -11.685], [-1.971, 1.589, -9.855], [-13.773, 1.262, -9.85], [-5.918, 1.555, -9.832], [-9.797, 1.245, -9.816], [-0.107, 5.648, -9.916], [-7.757, 5.608, -9.852], [-11.784, 5.315, -9.711], [-3.94, 0.283, -9.708], [-13.801, 2.654, -7.899], [-9.798, 2.648, -7.877], [-1.967, 2.793, -7.84], [-5.893, 2.806, -7.838], [-15.725, 4.188, -7.93], [-7.872, 4.17, -7.88], [-3.926, 4.249, -7.854], [-11.798, 4.037, -7.735], [-11.798, 0.056, -5.873], [-13.775, 1.377, -5.894], [-7.857, 0.042, -5.904], [-9.819, 1.37, -5.881], [-3.929, 0.071, -5.876], [-5.896, 1.405, -5.904], [-0.006, 0.032, -5.921], [-1.962, 1.404, -5.901], [-11.791, 4.171, -3.931], [-13.756, 2.732, -3.931], [-7.861, 4.171, -3.931], [-9.826, 2.732, -3.931], [-3.93, 4.171, -3.931], [-5.896, 2.732, -3.931], [0.0, 4.171, -3.931], [-1.965, 2.732, -3.931], [-11.791, 0.049, -1.965], [-13.756, 1.39, -1.965], [-7.861, 0.049, -1.965], [-9.826, 1.39, -1.965], [-3.93, 0.049, -1.965], [-5.896, 1.39, -1.965], [0.0, 0.049, -1.965], [-1.965, 1.39, -1.965], [-11.791, 4.171, 0.0], [-13.756, 2.732, 0.0], [-7.861, 4.171, 0.0], [-9.826, 2.732, 0.0], [-3.93, 4.171, 0.0], [-5.896, 2.732, 0.0], [0.0, 4.171, 0.0], [-1.965, 2.732, 0.0], [-11.791, 0.049, 1.965], [-13.756, 1.39, 1.965], [-7.861, 0.049, 1.965], [-9.826, 1.39, 1.965], [-3.93, 0.049, 1.965], [-5.896, 1.39, 1.965], [0.0, 0.049, 1.965], [-1.965, 1.39, 1.965], [-11.791, 4.171, 3.931], [-13.756, 2.732, 3.931], [-7.861, 4.171, 3.931], [-9.826, 2.732, 3.931], [-3.93, 4.171, 3.931], [-5.896, 2.732, 3.931], [0.0, 4.171, 3.931], [-1.965, 2.732, 3.931], [-11.79, 0.043, 5.909], [-13.756, 1.387, 5.884], [-7.878, 0.013, 5.951], [-9.829, 1.384, 5.897], [-3.951, 0.054, 5.888], [-5.923, 1.376, 5.883], [-0.005, 0.058, 5.867], [-1.978, 1.384, 5.881], [-15.73, 4.172, 7.801], [-3.968, 4.151, 7.834], [-11.796, 4.177, 7.897], [-7.88, 4.139, 7.983], [-13.75, 2.752, 7.823], [-1.996, 2.762, 7.812], [-5.926, 2.699, 7.841], [-9.841, 2.708, 7.865], [-0.026, 5.73, 9.647], [-3.898, 5.538, 9.82], [-5.911, 1.287, 9.75], [-2.015, 1.425, 9.753], [-11.871, 5.587, 9.9], [-9.841, 1.314, 9.792], [-13.776, 1.474, 9.802], [-7.879, 5.541, 10.035], [-0.175, 4.389, 11.581], [-3.897, 4.069, 11.809], [-1.793, 2.61, 11.792], [-5.53, 2.28, 11.796], [-14.079, 2.703, 11.85], [-10.117, 2.358, 11.843], [-11.838, 4.124, 11.918], [-7.82, 4.38, 12.329], [-0.35, 5.545, 13.295], [-14.814, 1.465, 13.451], [-0.858, 1.637, 13.498], [-5.372, 1.085, 13.474], [-10.198, 1.103, 13.504], [-4.482, 5.104, 13.516], [-11.05, 5.133, 13.588], [-9.313, 5.152, 13.757], [-6.21, 5.138, 13.724], [-14.516, 5.304, 13.961], [-1.723, 0.512, 14.58], [-11.776, 0.883, 14.638], [-3.445, 0.495, 14.622], [-13.541, 0.837, 14.65], [-6.788, 0.898, 14.706], [-15.647, 2.564, 14.669], [-15.65, 4.334, 14.726], [-8.698, 0.888, 14.737], [-5.258, 4.05, 14.753], [-10.317, 4.077, 14.791], [-12.996, 3.409, 14.783], [-2.548, 3.368, 14.764], [-5.33, 2.262, 14.803], [-10.318, 2.256, 14.857], [-7.763, 3.287, 14.978], [-14.646, 5.285, 15.845], [-6.083, 5.153, 15.931], [-9.404, 5.178, 15.92], [-11.202, 5.182, 15.926], [-0.836, 5.259, 15.939], [-4.299, 5.134, 15.932], [-0.78, 1.537, 15.89], [-14.681, 1.634, 15.898], [-4.227, 1.464, 15.948], [-9.421, 1.508, 16.168], [-6.015, 1.456, 16.151], [-11.169, 1.471, 16.148], [-8.61, 4.29, 17.198], [-3.411, 4.268, 17.147], [-13.859, 4.344, 17.085], [-6.871, 4.265, 17.216], [-1.623, 4.328, 17.161], [-12.093, 4.309, 17.142], [-8.606, 2.432, 17.344], [-3.396, 2.41, 17.156], [-13.87, 2.496, 17.153], [-6.817, 2.382, 17.359], [-1.62, 2.462, 17.132], [-12.076, 2.426, 17.274], [-9.509, 3.481, 18.5], [-4.266, 3.372, 18.445], [-14.752, 3.45, 18.405], [-5.937, 3.415, 18.489], [-0.719, 3.39, 18.392], [-11.195, 3.472, 18.445], [-5.112, 0.557, 18.469], [-15.617, 0.616, 18.384], [-10.361, 0.557, 18.472], [-7.767, 5.188, 18.502], [-2.536, 5.231, 18.409], [-13.045, 5.234, 18.42], [-7.749, 1.448, 18.539], [-2.516, 1.507, 18.411], [-13.074, 1.51, 18.427], [-6.827, 2.416, 19.704], [-1.612, 2.457, 19.654], [-12.093, 2.445, 19.603], [-8.645, 2.433, 19.704], [-3.386, 2.434, 19.693], [-13.9, 2.472, 19.68], [-6.836, 4.283, 19.76], [-1.607, 4.32, 19.659], [-12.122, 4.331, 19.702], [-8.602, 4.278, 19.811], [-3.376, 4.287, 19.707], [-13.888, 4.312, 19.727], [-5.99, 1.51, 20.906], [-0.792, 1.533, 20.851], [-11.244, 1.511, 20.817], [-4.217, 1.5, 20.899], [-14.745, 1.552, 20.879], [-9.491, 1.522, 20.894], [-5.998, 5.21, 20.946], [-0.781, 5.256, 20.856], [-11.277, 5.229, 20.926], [-4.211, 5.204, 20.916], [-14.712, 5.232, 20.954], [-9.438, 5.188, 21.027], [-6.88, 0.618, 22.174], [-1.656, 0.643, 22.147], [-12.13, 0.727, 22.134], [-3.333, 0.578, 22.18], [-13.82, 0.686, 22.138], [-8.561, 0.696, 22.158], [-2.505, 3.371, 22.184], [-13.019, 3.354, 22.102], [-7.701, 3.319, 22.172], [-5.103, 2.43, 22.17], [-15.682, 2.451, 22.154], [-10.443, 2.404, 22.158], [-5.086, 4.266, 22.182], [-15.701, 4.29, 22.13], [-10.43, 4.224, 22.118], [-4.215, 5.214, 23.466], [-14.719, 5.209, 23.292], [-9.423, 5.161, 23.218], [-5.983, 5.187, 23.423], [-0.789, 5.261, 23.403], [-11.23, 5.253, 23.315], [-4.218, 1.509, 23.433], [-14.752, 1.526, 23.409], [-9.518, 1.477, 23.461], [-5.992, 1.49, 23.438], [-0.784, 1.539, 23.475], [-11.253, 1.512, 23.483]]}}], "notes_on_the_results": {"notes": ["the search could add or remove atoms at the chemical potentials given, as if from a reservoir, and the interface energy includes what that gained; had the two crystals been their only source, with pure elements left over or the alloy's proportions shifted, the same cells would give 1.96 J/m², or less if those elements reacted in turn"]}, "run_times": ["structure search with the learned potential PET-MAD, 3 runs (119 to 259 atoms): 678 to 1,586 s each on 16 vCPUs (AMD EPYC).", "r²SCAN relaxation in our DFT code, 2 runs (257 to 259 atoms): 418 to 916 s each on 16 vCPUs (AMD EPYC).", "r²SCAN single point in our DFT code (259 atoms): 1,566 s on 16 vCPUs (AMD EPYC).", "r²SCAN single point in our DFT code (257 atoms): 167 s on 60 vCPUs (AMD EPYC)."]}